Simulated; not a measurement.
{"formula": "Ba2YCrO6", "space_group": "Fm-3m", "property": "electric field gradients and quadrupole couplings", "method": {"name": "r²SCAN+U (U = 1 eV on Cr)", "program": "dft", "known_error": "In our tests on 74 crystals, none a known magnet or with a U, 83 quadrupole couplings lay typically 10% from the measured ones, but small ones can be far off, and in four salts with nearly degenerate d orbitals Fe's Mössbauer splittings were mostly 1.6 to 3 times too large."}, "notes": ["The gradients are for atoms at rest. Vzz is the tensor's principal value of largest size. A coupling is the size of eQVzz/h, for the isotope's tabulated quadrupole moment Q (Stone, IAEA, INDC(NDS)-0833, 2021).", "The gradients are those of the magnetic state, whose order, uneven filling of the orbitals or slight distortion can give a site a gradient or an asymmetry that the structure's symmetry forbids. Where it makes a site's atoms differ, the largest is given. An NQR line leaves out the hyperfine field of that order, which would split it.", "The remaining notes are on the crystal's structure and ground state.", "r²SCAN+U can choose the wrong magnetic order, or give one to a crystal that really has none."], "caution": "The crystal's structure or ground state is in some doubt; see the notes after the results.", "structure": {"cell": {"a": 8.223}, "sites": [["Ba", "8c", 0.25, 0.25, 0.25], ["Y", "4a", 0, 0, 0], ["Cr", "4b", 0.5, 0.5, 0.5], ["O", "24e", 0.2713, 0, 0]], "relaxed_in": "r²SCAN+U (U = 1 eV on Cr)", "starting_structure": "a calculated one from the Alexandria database"}, "values": {"sites": {"Ba": {"Vzz_1e21_V_per_m2": -2.37, "asymmetry": 0.0, "isotope": "137Ba", "quadrupole_coupling_size_MHz": 13.5, "highest_NQR_line_MHz": 6.75}, "Y": {"Vzz_1e21_V_per_m2": -0.59, "asymmetry": 0.0}, "Cr": {"Vzz_1e21_V_per_m2": -9.93, "asymmetry": 0.0, "isotope": "53Cr", "quadrupole_coupling_size_MHz": 36.0, "highest_NQR_line_MHz": 18.0}, "O": {"Vzz_1e21_V_per_m2": 3.18, "asymmetry": 0.74, "Vzz_axis": "along ⟨100⟩ (towards a neighbouring Cr)", "isotope": "17O", "quadrupole_coupling_size_MHz": 1.97, "highest_NQR_line_MHz": 0.544}}}, "ground_state": {"method": "r²SCAN+U", "program": "dft", "energy_above_hull_meV_per_atom": 96, "magnetic_order": "ferromagnetic"}, "notes_on_the_results": {"notes": ["By Löwdin's projections, O's p orbital along the axis of Vzz holds 1.59 electrons, and the two across it 1.66 each on average. These counts move charge from anions to cations, so they compare only between sites with like neighbours, and to about 0.03 electron. In our tests an imbalance of under 0.2 electron followed the gradient poorly.", "The remaining notes are on the crystal's structure and ground state.", "The electrons with a U may settle in several states, and this is the lowest that a search found in this cell.", "In our tests on oxides of tetravalent or pentavalent Cr, so narrow a gap in r²SCAN with a U was typically a quarter of HSE06's. So it may be several times too narrow, though the only one that we could set against measurement was too wide."]}, "run_times": {"this_property": ["r²SCAN+U single point with electric field gradients (10 atoms, 8×8×8 k-mesh, spin-polarised): 42 s on 4 vCPUs (AMD EPYC).", "r²SCAN+U single point (10 atoms, 8×8×8 k-mesh, spin-polarised): 46 s on 4 vCPUs (AMD EPYC).", "Together these used 5.9 vCPU-minutes."]}}